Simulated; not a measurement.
{"formula": "Rh2FeGa", "space_group": "P4/mmm", "property": "altermagnetism and spin splitting", "method": {"name": "r²SCAN", "program": "dft", "known_error": "Its classing of a given order agreed with a second analysis for all 137 antiferromagnets in our tests, so it is as sure as the calculated order and structure."}, "notes": ["In the calculated order, spins are opposed in all of the Fe–Fe pairs at 2.99 Å and in none at 4.23 Å. The real crystal's pattern can be another.", "The remaining notes are on the crystal's structure and ground state.", "r²SCAN puts the magnetic metals Cr, Fe and Co too low in energy beside many of their compounds, so one that has been made can seem unstable, most of all where that element is among its competing phases.", "r²SCAN can give a metal moments that are too large, or that the real one lacks, and can choose the wrong order."], "structure": {"cell": {"a": 4.228, "c": 2.988}, "sites": [["Rh", "2e", 0, 0.5, 0.5], ["Fe", "1a", 0, 0, 0], ["Ga", "1c", 0.5, 0.5, 0]], "relaxed_in": "r²SCAN", "starting_structure": "a calculated one from the Open Quantum Materials Database"}, "values": {"is_altermagnet": false, "largest_spin_moment_within_a_sphere_μB": 3.4}, "ground_state": {"method": "r²SCAN", "program": "dft", "energy_above_hull_meV_per_atom": 21, "magnetic_order": "antiferromagnetic"}, "notes_on_the_results": {"notes": ["It isn't an altermagnet, since a translation takes one spin's atoms to the other's, which makes the two spins' bands the same at every k-point. None of the orders that were searched is one.", "The remaining notes are on the crystal's structure and ground state.", "The crystal lies 21 meV per atom above another structure of this formula, one from the Materials Project in space group Fm-3m."]}}